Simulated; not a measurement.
{"formula": "Sc2O3", "space_group": "R-3c", "property": "electronic permittivity and Born charges", "method": {"name": "HSE06 perturbation theory, with the ions held, on the structure from r²SCAN", "program": "dft", "known_error": "In our tests of HSE06 on 19 crystals without moments, the electronic permittivity was typically 2% from the measured one, and at worst 35% too low."}, "notes": ["The indices and the reflectance, at normal incidence, hold well below the gap and above the vibrations, and the polarisability is by Clausius and Mossotti's relation. A single permittivity is a mean over directions, and the single index and the reflectance follow from the mean electronic permittivity. The principal indices are listed lowest first, and the birefringence is their spread.", "Tensors have x along a and y in the plane of a and b, and a Born tensor is that of the atom at its site's listed position, with a row for each direction of the field.", "The structure's stability wasn't tested in HSE06.", "The remaining notes are on the crystal's structure and ground state.", "The gap in r²SCAN is typically 20 to 30% too narrow, by our tests."], "caution": "The crystal's structure or ground state is in some doubt; see the notes after the results.", "structure": {"cell": {"a": 5.333, "c": 14.222}, "sites": [["Sc", "12c", 0, 0, 0.1441], ["O", "18e", 0.2992, 0, 0.25]], "relaxed_in": "r²SCAN", "starting_structure": "a calculated one from the Materials Project"}, "values": {"electronic_permittivity": 4.04, "refractive_index": 2.01, "principal_refractive_indices": [1.97, 2.031, 2.031], "birefringence": 0.061, "reflectance_below_the_gap": 0.113, "electronic_polarisability_Å3_per_formula_unit": 7.02, "electronic_permittivity_tensor": [[4.12, 0, 0], [0, 4.12, 0], [0, 0, 3.88]], "born_charges_e": [{"site": "Sc", "mean": 3.8, "tensor": [[3.92, 0.05, 0], [-0.05, 3.92, 0], [0, 0, 3.57]]}, {"site": "O", "mean": -2.53, "tensor": [[-2.74, 0, 0], [0, -2.49, 0.64], [0, 0.73, -2.38]]}]}, "measured": ["Measured on Sc2O3 (Ia-3): electronic permittivity 3.96 (square of refractive index).", "Measured on Sc2O3 (Ia-3): electronic permittivity 4 (square of refractive index).", "Measured on Sc2O3 (phase not stated): refractive index 1.994 (at 589 nm, only one index listed).", "Measured on Sc2O3 (Ia-3): refractive index 1.9943 (single crystal, at 589.3 nm, small-prism refractometry).", "Measured on Sc2O3 (cubic, Ia-3): refractive index 1.9943 (at 589 nm)."], "ground_state": {"method": "r²SCAN", "program": "dft", "energy_above_hull_meV_per_atom": 37, "magnetic_order": "none"}, "notes_on_the_results": {"notes": ["The remaining notes are on the crystal's structure and ground state.", "The crystal lies 37 meV per atom above another structure of this formula, a measured one (COD 4501808) in space group Ia-3."]}, "run_times": {"this_property": ["HSE06 single point (10 atoms, 25 k-points): 6 s on 16 vCPUs (AMD EPYC).", "HSE06 DFPT permittivity and Born charges with their ground state (10 atoms, 25 k-points, further k-points of its own for the field's response): 14 s on 16 vCPUs (AMD EPYC).", "Together these used 5.3 vCPU-minutes."]}}